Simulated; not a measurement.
{"formula": "RbCoF3", "space_group": "Pm-3m", "property": "the optical frequencies, with the atoms that move in each", "method": {"name": "lattice dynamics at Γ, starting from the crystal as relaxed in r²SCAN+D3", "program": "our DFT code", "run_in": "r²SCAN+D3", "as_run": ["Our DFT code calculated the vibrations at Γ from displacements in r²SCAN+D3, for the relaxed crystal, in its magnetic order and averaged over that order's domains."], "in_general": "The harmonic frequencies at the zone centre of the primitive cell are calculated in the ground state's own method and magnetic order, for a metal or an insulator. They leave out the longitudinal shift, anharmonicity and the rest of the zone, so they can't show that a crystal is stable. Against 15 or more crystals' measurements, r²SCAN's and HSE06's highest frequency was typically 2 or 3% off, more if soft. Our DFT code gives the force constants, or VASP the forces on displaced atoms, from which our own scripts take them. The scripts impose the crystal's symmetry and the acoustic sum rule, and find the modes."}, "notes": ["Our DFT code calculated the vibrations at Γ from displacements in r²SCAN+D3, for the relaxed crystal, in its magnetic order and averaged over that order's domains."], "values": {"lowest_optical_vibration_at_Γ_in_cm⁻¹": 129, "highest_vibration_at_Γ_without_the_longitudinal_shift_in_cm⁻¹": 395}, "structure": {"cell": {"a": 4.097}, "sites": [["Rb", "1a", 0, 0, 0], ["Co", "1b", 0.5, 0.5, 0.5], ["F", "3c", 0, 0.5, 0.5]], "relaxed_in": "r²SCAN+D3", "starting_structure": "a calculated one from the Materials Cloud three-dimensional crystals database, as copied in the data set Massive Atomic Diversity"}, "notes_on_the_results": {"notes": ["Optical vibrations at Γ in cm⁻¹, each with the element that has the largest share of its kinetic energy: 129 (×3, 56% Rb), 199 (×3, 100% F), 232 (×3, 72% F), 395 (×3, 86% F). In a polar crystal these are the transverse frequencies.", "Each element's frequency in cm⁻¹, if one of its atoms moved in every primitive cell, all in step, with the other atoms held, as a root mean square over sites and directions: Rb 101, Co 204 and F 267. The root mean square of all the frequencies at Γ, with the three acoustic ones as zero, is 231 cm⁻¹."]}, "run_times": {"this_calculation": ["Our DFT code, r²SCAN+D3 finite-difference Γ-point phonons with their ground state (10 atoms, 5×5×5 k-mesh, spin-polarised): 4.3 min on 16 vCPUs (Intel Xeon)."]}}